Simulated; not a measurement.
{"formula": "NbSiTe", "space_group": "P4/nmm", "property": "optical response and colour of a metal", "method": {"name": "r²SCAN+rVV10", "program": "dft", "known_error": "In our tests on 21 metals, its reflectance near 633 nm missed the measured one by 4 percentage points in the median, but by 19 to 28 in copper, TiN and AuAl₂, and in an earlier test by 38 in VN."}, "notes": ["The spectrum is that of independent particles, without local fields or spin–orbit coupling. The free electrons' damping isn't calculated, but taken as 0.1 eV. The transitions between bands are smeared by 0.1 eV, and their lifetimes, which would smooth peaks and dips, are left out.", "A reflectance is a flat surface's at normal incidence, and the colour is that of its mirror reflection in daylight. They and ε are means over polarisations. The film is free-standing and has that mean ε, and the sunlight is AM1.5G. The sphere is far smaller than the wavelength, and a value for a range is a mean over photon energy.", "Local fields would change ε most for light polarised perpendicular to its layers.", "The lowest plasmon is taken as the first energy at which ε₁ rises through zero with an ε₂ under 2, or under 5 if that zero is sharp. The strongest peak of energy loss can lie far higher. Over 8 eV ε₁ often grazes zero, so the plasmon can be many eV wide, and another zero could have counted. Its energy hasn't been tested against measurement."], "structure": {"origin_choice": 2, "cell": {"a": 3.534, "c": 10.098}, "sites": [["Nb", "2c", 0.25, 0.25, 0.1948], ["Si", "2a", 0.75, 0.25, 0], ["Te", "2c", 0.25, 0.25, 0.6635]], "relaxed_in": "r²SCAN+rVV10", "starting_structure": "a calculated one from the Alexandria database"}, "values": {"unscreened_plasma_energy_of_free_electrons_eV": 3.51, "least_unscreened_plasma_energy_over_polarisations_eV": 1.71, "polarisation_of_plasmon_and_onset": "across c", "lowest_plasmon_eV": 18.81, "interband_onset_eV": null, "reflectance_percent": {"450 nm": 44, "550 nm": 42, "633 nm": 38, "650 nm": 37}, "permittivity_at_633_nm": {"ε1": 12, "ε2": 9.1}, "interband_ε2": {"0.5 eV": 24, "0.75 eV": 15, "1 eV": 10, "1.25 eV": 8.0, "1.5 eV": 7.4, "2 eV": 9.2, "3 eV": 13, "5 eV": 10}, "colour_CIELAB": {"L*": 71, "a*": -3, "b*": -2, "C*": 4}, "sunlight_absorbed_by_an_opaque_piece_percent": 57, "daylight_through_a_10_nm_film_percent": 32, "width_of_hyperbolic_range_eV": 0.0, "absorption_of_a_small_sphere_in_water_um2_per_um3": {"400 to 700 nm": 9.4, "700 to 1350 nm": 7.1}, "mean_interband_ε2_from_800_to_2500_nm": 12}, "ground_state": {"method": "r²SCAN+rVV10", "program": "dft", "energy_above_hull_meV_per_atom": 28, "magnetic_order": "none"}, "notes_on_the_results": {"notes": ["The free electrons' plasma energy is 3.51 eV (4.1 across c and 1.7 along c). The plasmon is given for light polarised across c, where the crystal conducts best. That polarisation's ε₁ first rises through zero at 1.26 eV, but with an ε₂ of 9.3 that is too damped to count as a plasmon. The lowest zero that is sharp, or has little loss, is the plasmon at 18.81 eV.", "Up to 8 eV, the mean ε₂ of the transitions between bands has local peaks of 15 at 2.6 eV, 16 at 4.3 eV and 15 at 5.7 eV. For light polarised across c, the ε₂ of the transitions between bands is already over 1 at 0.3 eV, the lowest energy that is looked at, so no onset is given. A clear window, in which it stays under 1 just above the plasmon, is looked for only where the plasmon lies under 5 eV.", "Between 0.5 and 5 eV, a small sphere of it in water absorbs with its most prominent peak at 1.27 eV, where its cross-section for each volume is 9.4 μm² per μm³ and ε is 0.29 + 9.2i for the polarisation that absorbs most. By 5 eV that cross-section has risen further, to 45. The sphere's plasmon needs ε₁ near −3.5 and a small ε₂.", "From 0.3 eV, the lowest energy that is looked at, to 1.25 eV, ε₁ is negative for one polarisation and positive for another, and that is the widest of several such stretches. But to count as hyperbolic it has to be larger in size than ε₂ in both, and no such range is 0.05 eV wide. Within that stretch it comes nearest at 0.80 eV, where ε is −14 + 21i across c and 5.6 + 8.3i along c."]}, "run_times": {"this_property": ["r²SCAN+rVV10 single point with independent-particle optics (6 atoms, 432 k-points, 81 bands, k·p interpolation between the k-points): 42 s on 4 vCPUs (AMD EPYC)."]}}